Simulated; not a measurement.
{"formula": "CaYPd4Sn2", "space_group": "P-6m2", "property": "relaxed structure and formation energy", "method": {"name": "r²SCAN", "program": "dft", "known_error": "On alloys and other crystals with few anions or none in our tests, it missed measured formation enthalpies by 0.05 eV per atom and volumes by 1.5% on average. Its competing phases and elements may have used any of our builds. Put on one zero, their energies agreed within 0.13 meV per atom in nine of ten, but about one magnetic run in fifty ended in another state."}, "notes": ["A learned potential took the relaxation's first steps, and DFT finished it. No distortion of lower symmetry was looked for, except any that an order of spins or orbitals brings, so the crystal may be unstable against one.", "The values with spin–orbit coupling rest on a further run, with no atom moved. All the others leave it out.", "The hull is built from a list of measured and predicted phases of these elements, in the same method. Most of those were relaxed by a learned potential and then loosely by DFT, which in a few left the potential's cell as it was.", "In our tests the cohesive energies of 22 transition metals missed by 0.4 eV per atom on average, and a compound carries its elements' errors in proportion.", "The states at the Fermi level are averaged over about 0.1 eV.", "A label such as Pd1 counts that element's sites, in the structure's order.", "Our list of phases has no other structure of this formula, so none was compared.", "r²SCAN puts grey tin, the reference for Sn, about 0.1 eV per atom too far below white tin, the metal (against the real difference in Mehl et al., arXiv:2010.07168). So a metal's formation energy can be about 0.1 eV too high for each Sn atom, as our fit to measured intermetallics also finds, with a wide scatter. That changes its energy above the hull only where elemental Sn is a competing phase."], "structure": {"cell": {"a": 4.566, "c": 9.05}, "sites": [["Ca", "1a", 0, 0, 0], ["Y", "1d", "1/3", "2/3", 0.5], ["Pd", "2g", 0, 0, 0.3354], ["Pd", "2h", "1/3", "2/3", 0.1772], ["Sn", "2i", "2/3", "1/3", 0.2502]], "relaxed_in": "r²SCAN", "before_relaxation": {"source": "a calculated one from the Open Quantum Materials Database", "space_group": "P-6m2", "cell": {"a": 4.588, "c": 9.098}, "sites": [["Ca", "1a", 0, 0, 0], ["Y", "1d", "1/3", "2/3", 0.5], ["Pd", "2g", 0, 0, 0.3361], ["Pd", "2h", "1/3", "2/3", 0.1758], ["Sn", "2i", "2/3", "1/3", 0.2518]]}}, "values": {"formation_energy_eV_per_atom": -0.829, "energy_above_hull_meV_per_atom": 11, "cohesive_energy_eV_per_atom": 4.47, "band_gap_eV": 0.0, "states_at_fermi_level_per_eV_per_atom": 0.49, "unenhanced_sommerfeld_coefficient_mJ_per_K2_per_mol_of_atoms": 1.16, "density_g_per_cm3": 8.05, "volume_Å3_per_atom": 20.42, "magnetic_order": "none", "formation_energy_with_spin_orbit_eV_per_atom": -0.824, "band_gap_with_spin_orbit_eV": 0.0, "states_at_fermi_level_with_spin_orbit_per_eV_per_atom": 0.49, "dimensions_of_bonding": 3, "is_polar": false, "nearest_neighbours_Å": {"Pd–Sn": 2.72, "Y–Pd": 2.92, "Ca–Pd": 3.04}, "neighbours": {"Ca": "8 Pd (2 at 3.04 and 6 at 3.09 Å) and 6 Sn at 3.48 Å", "Y": "8 Pd (2 at 2.92 and 6 at 3.03 Å) and 6 Sn at 3.47 Å", "Pd1": "3 Sn at 2.75 Å, 4 Pd (1 at 2.98 and 3 at 3.00 Å), 3 Y at 3.03 Å and 1 Ca at 3.04 Å", "Pd2": "3 Sn at 2.72 Å, 1 Y at 2.92 Å, 4 Pd (3 at 3.00 and 1 at 3.21 Å) and 3 Ca at 3.09 Å", "Sn": "6 Pd (3 at 2.72 and 3 at 2.75 Å), 3 Y at 3.47 Å and 3 Ca at 3.48 Å"}, "lowest_mixture_of_other_formulas": [{"formula": "CaPd2Sn", "space_group": "Pna2_1", "share_of_atoms": 0.5, "formation_energy_eV_per_atom": -0.767, "structure_is_by_analogy": true}, {"formula": "YPd2Sn", "space_group": "P6_3/mmc", "share_of_atoms": 0.5, "formation_energy_eV_per_atom": -0.913, "structure_is_by_analogy": true}], "energy_above_that_mixture_meV_per_atom": 11}, "notes_on_the_results": {"notes": ["The formation energy is relative to fcc Ca, hcp Y (ferromagnetic in r²SCAN, unlike the real metal; the moments lower that metal by about 40 meV per Y atom), fcc Pd (ferromagnetic in r²SCAN, unlike the real metal; the moments lower that metal by about 10 meV per Pd atom) and grey Sn.", "The YPd₂Sn in the mixture lies 28 meV per atom below a measured form, which is in space group Fm-3m (COD 1523938).", "No lower state came from starting with parallel or opposed spins."]}, "run_times": {"relaxation_and_ground_state": ["The learned potential PET-MAD, first guess at the structure, which DFT may not use (8 atoms): 15 s on 4 vCPUs (AMD EPYC).", "r²SCAN single point, 11 runs: from 10 s (8 atoms, 75 k-points, spin-polarised) to 36 s (16 atoms, 128 k-points, spin-polarised, light settings) on 4 vCPUs (AMD EPYC), summing to 3.2 min.", "r²SCAN relaxation (8 atoms, 256 k-points, 6 steps): 25 s on 4 vCPUs (AMD EPYC).", "r²SCAN relaxation (8 atoms, 726 k-points, 5 steps): 13 s on 16 vCPUs (AMD EPYC).", "r²SCAN single point with band energies (8 atoms, 405 k-points, bands at 147 k-points): 13 s on 16 vCPUs (AMD EPYC).", "r²SCAN single point with density of states (8 atoms, 196 k-points, 1,568-point k-mesh for the density of states): 30 s on 4 vCPUs (AMD EPYC).", "r²SCAN+SOC single point with density of states (8 atoms, 196 k-points, 1,568-point k-mesh for the density of states): 25 s on 16 vCPUs (Intel Xeon).", "Together these used 31 vCPU-minutes."]}}